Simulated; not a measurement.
{"formula": "BaCuAlP2", "space_group": "Cmme", "property": "spin–orbit splittings at the band edges", "method": {"name": "r²SCAN with spin–orbit coupling", "program": "dft", "known_error": "In our tests on 11 semiconductors with no atom heavier than tellurium, r²SCAN's split-off energies were typically 5% under the measured ones (in Carrier and Wei, arXiv:cond-mat/0403409), while its gaps are usually too narrow, and its spin splittings have had only one test against measurement (Sakano et al., arXiv:1205.3005)."}, "notes": ["The bands, and so the gap, were made self-consistent with spin–orbit coupling, with no atom moved.", "The crystal has an inversion, which with time reversal keeps every level twofold, so no band's spins are split.", "Coordinates of k are in the reciprocal axes of the conventional cell."], "caution": "The crystal's structure or ground state is in some doubt; see the notes after the results.", "values": {"r²SCAN_gap_without_the_coupling_eV": 0.44, "r²SCAN_gap_with_the_coupling_eV": 0.44, "valence_top_at": "zone-boundary point k = (0, 0, 0.5)", "conduction_bottom_at": "zone-boundary point k = (0, 1, 0)", "valence_spin_splitting_meV": 0, "valence_spin_splitting_coefficient_α_eV_Å": 0, "conduction_spin_splitting_meV": 0, "conduction_spin_splitting_coefficient_α_eV_Å": 0}, "structure": {"cell": {"a": 5.876, "b": 12.978, "c": 5.875}, "sites": [["Ba", "4g", 0, 0.25, 0.2488], ["Cu", "4c", 0, 0, 0], ["Al", "4b", 0.25, 0, 0.5], ["P", "8m", 0, 0.1091, 0.7159]], "relaxed_in": "r²SCAN", "starting_structure": "a calculated one from the Alexandria database"}, "ground_state": {"method": "r²SCAN", "program": "dft", "energy_above_hull_meV_per_atom": 99, "magnetic_order": "none"}, "notes_on_the_results": {"notes": ["Without the coupling, neither edge is a threefold level that lies clear of the other bands, so no split-off energy is given.", "The remaining notes are on the crystal's structure and ground state.", "The crystal lies 99 meV per atom above another structure of this formula, one from our own calculations in space group P2.", "In r²SCAN, a gap as narrow as this crystal's is often half the real one, or less."]}, "run_times": {"this_property": ["r²SCAN+SOC single point with band energies (10 atoms, 96 k-points, with a search for the band edges over many further k-points): 12 s on 16 vCPUs (AMD EPYC)."]}}